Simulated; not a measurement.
{"formula": "SrRh2As2", "space_group": "I4/mmm", "property": "relaxed structure and formation energy", "method": {"name": "r²SCAN", "program": "dft", "known_error": "On compounds other than oxides and halides in our tests, it missed measured formation enthalpies by 0.06 eV per atom and volumes by 1.6% on average. Its competing phases and elements may have used any of our builds. Put on one zero, their energies agreed within 0.13 meV per atom in nine of ten, but about one magnetic run in fifty ended in another state."}, "notes": ["A learned potential took the relaxation's first steps, and DFT finished it. No distortion of lower symmetry was looked for, except any that an order of spins or orbitals brings, so the crystal may be unstable against one.", "The hull is built from a list of measured and predicted phases of these elements, in the same method. Most of those were relaxed by a learned potential and then loosely by DFT, which in a few left the potential's cell as it was.", "In our tests the cohesive energies of 22 transition metals missed by 0.4 eV per atom on average, and a compound carries its elements' errors in proportion.", "The states at the Fermi level are averaged over about 0.1 eV.", "The formation energy is relative to fcc Sr (ferromagnetic in r²SCAN, unlike the real metal; the moments lower that metal by about 8 meV per Sr atom), fcc Rh and black As (not its usual form).", "A real form can lie above another if it is made at high pressure or temperature. DFT can also misrank two forms, as r²SCAN puts rutile above anatase, and hcp Co above bcc."], "structure": {"cell": {"a": 4.044, "c": 12.202}, "sites": [["Sr", "2a", 0, 0, 0], ["Rh", "4d", 0, 0.5, 0.25], ["As", "4e", 0, 0, 0.3629]], "relaxed_in": "r²SCAN", "before_relaxation": {"source": "a calculated one from the Materials Project", "space_group": "I4/mmm", "cell": {"a": 4.032, "c": 12.306}, "sites": [["Sr", "2a", 0, 0, 0], ["Rh", "4d", 0, 0.5, 0.25], ["As", "4e", 0, 0, 0.3631]]}}, "values": {"formation_energy_eV_per_atom": -0.89, "energy_above_hull_meV_per_atom": 8, "cohesive_energy_eV_per_atom": 4.57, "band_gap_eV": 0.0, "states_at_fermi_level_per_eV_per_atom": 0.6, "unenhanced_sommerfeld_coefficient_mJ_per_K2_per_mol_of_atoms": 1.4, "density_g_per_cm3": 7.38, "volume_Å3_per_atom": 19.95, "magnetic_order": "none", "dimensions_of_bonding": 3, "is_polar": false, "nearest_neighbours_Å": {"Rh–As": 2.45, "Sr–As": 3.31}, "neighbours": {"Sr": "8 As at 3.31 Å [SrAs₈ cube]", "Rh": "4 As at 2.45 Å and 4 Rh at 2.86 Å [RhAs₄ tetrahedron]", "As": "4 Rh at 2.45 Å and 4 Sr at 3.31 Å"}, "shortest_distances_of_other_pairs_Å": {"Sr–Rh": 3.66}, "lowest_mixture_of_other_formulas": [{"formula": "Sr2Rh6As5", "space_group": "I4/mmm", "share_of_atoms": 0.867, "formation_energy_eV_per_atom": -0.808, "structure_is_by_analogy": true}, {"formula": "SrAs", "space_group": "P-62m", "share_of_atoms": 0.133, "formation_energy_eV_per_atom": -1.291, "structure_is_from": "the Materials Project"}], "energy_above_that_mixture_meV_per_atom": -17}, "notes_on_the_results": {"notes": ["Through its 8 As, Sr shares faces with 4 Sr, edges with 4 Sr and 8 Rh, and corners with 16 Rh. Through its 4 As, Rh shares edges with 4 Sr and 4 Rh, and corners with 8 Sr and 4 Rh (Rh–As–Rh 111°).", "The crystal lies 8 meV per atom above another structure of this formula, one from our own calculations in space group P2_1/c. That structure has a formation energy of −0.898 eV per atom and 20.2 Å³ per atom, and is listed with 20 atoms in its primitive cell. On its own mesh of k-points, that structure's gap is zero in r²SCAN.", "The relaxed crystal is itself among the listed phases, one from the Materials Project, and the Materials Project or the COD lists a sample in its space group.", "No lower state came from starting with parallel or opposed spins."]}, "run_times": {"relaxation_and_ground_state": ["r²SCAN single point, 11 runs: from 5 s (5 atoms, 288 k-points, light settings) to 18 s (10 atoms, 144 k-points, spin-polarised, light settings) on 4 vCPUs (AMD EPYC), summing to 1.7 min.", "r²SCAN relaxation, 2 runs (5 atoms, 5 steps): 8 s (400 k-points) and 18 s (864 k-points) on 4 vCPUs (AMD EPYC).", "r²SCAN single point with band energies (5 atoms, 512 k-points, bands at 187 k-points): 17 s on 4 vCPUs (AMD EPYC).", "Together these used 9.8 vCPU-minutes."]}}